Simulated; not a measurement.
{"step": "CHCHCHCHCCC* → CCHCHCHCCC* + H*", "face": "Mo(110)", "about": "Part of a network of reactions for the thermal atomic layer deposition of Mo on itself. The slab was cut from the crystal at rev-vdW-DF2's lattice (a = 3.149 Å), and is 6.7 Å thick, with its lowest 50% of atoms held. In rev-vdW-DF2's tests of this slab with Cl, CO and an adatom, a finer k-mesh than the energies' moved an energy of adsorption by up to 0.03 eV (1.5%), a wider cell (where the site was the same) by 0.02 eV (0.8%), and more held layers by 0.02 eV (0.9%), where the percentages are of those energies' mean size. ", "method": "Plane-wave PAW DFT in our DFT code. rev-vdW-DF2 made the structures and vibrations, from starts that learned potentials proposed, and r²SCAN+rVV10, optB88-vdW and RPBE are single points on those structures. optB88-vdW is close kin to rev-vdW-DF2, so their agreement shows little, and RPBE has no dispersion, so it binds large fragments too weakly. A star marks what is adsorbed. Each fragment is alone in its cell on a clean face, where a film that grows is crowded and rough. Energies are electronic, with no zero-point energy unless they say so. The slab is Mo64, with its lowest 32 atoms held, in a cell of 1.12 nm² by 22.5 Å, with a dipole correction. Its k-mesh is 2×2 shifted for structures and 3×3 for energies, which are extrapolated from a Gaussian smearing of 0.2 eV. Each energy had a search for lower electronic states. rev-vdW-DF2's also tested for a magnet, and the other methods have spin only where it found one. Wavenumbers are with the slab held still, so by the reduced mass the stretch of a bond to one of its atoms is too low, by up to about half where that atom is much the lighter. Reactants and products are each at their lowest found, and apart, from runs that aren't among those timed here. Atoms count as bonded within 1.22 times the sum of their covalent radii plus 0.1 Å, and hollows of different stacking aren't told apart.", "search": "The learned potential PET-MAD began 18 scans and 40 guesses with the bonds half made, and refined the lowest, which it also tried at 24 other places. Another learned potential climbed from 32 copies of the lowest tops. DFT tried 2 of the lowest paths, and a lower one may exist. Moves between sites and conformers are taken to be faster than the step. One calculator jumped between all these structures, which is the likely cause of any warning on its trajectory's energy.", "known_errors": ["Against 15 barriers of small molecules on Ru, Rh, Ir and NiAl, derived from measurements (three are those of functionals that match molecular beams, one of them RPBE), the mean absolute error was 0.41 eV (46% of the mean size) in rev-vdW-DF2, 0.50 (55%) in r²SCAN+rVV10, 0.35 (39%) in optB88-vdW and 0.16 (18%) in RPBE. On average rev-vdW-DF2 put the 7 from the gas 0.56 eV (77%) too low, the 5 splittings on the surface 0.29 eV (31%) too low and the 3 recombinations 0.28 eV (22%) too high. In rev-vdW-DF2, 29 differences between them of over 0.2 eV (0.87 on average) were 58% off, and 86% had the right sign. So rev-vdW-DF2 missed our pass mark (0.2 eV and 25%, with differences under 50% off and 85% right in sign). RPBE met it. Trends between faces are barely tested. No measured case had a halogen, a precursor or a large ligand, or was on Mo or a silicide.", "A random 162 steps were searched again on PET-MAD alone, about three times as hard and from another seed. In rev-vdW-DF2 its top was over 0.1 eV lower (about 14% of a typical barrier) in 24, and that much higher in 11. Only 10 of the lower ones were converged saddles that lead to the products, and those were at most 0.5 eV lower.", "As a test of the program alone, VASP made r²SCAN+rVV10 single points on the same structures for 1099 steps of smaller fragments without spin. Its barriers differed from our DFT code's by a mean 0.004 eV (0.6% of their mean size), and by at most 0.03."], "outcome": "The top is a saddle that was converged on DFT's forces, with a negative curvature along its mode. DFT relaxations from its two sides gave the structures before and after it. Those could stop at 0.05 eV/Å, so either may be a shelf and no true minimum.", "top_above_the_reactants_eV": {"rev-vdW-DF2": 0.42, "r²SCAN+rVV10": 0.44, "optB88-vdW": 0.45, "RPBE": 0.44, "range": "0.03 eV, 7% of their mean size (0.03 eV without RPBE)"}, "reaction_energy_eV": {"rev-vdW-DF2": -0.43, "r²SCAN+rVV10": -0.51, "optB88-vdW": -0.43, "RPBE": -0.44, "range": "0.08 eV, 18% of their mean size (0.08 eV without RPBE)", "signs": "agree"}, "rates": {"about": "By transition-state theory, at kT/h over the highest in free energy of the top and the two sides, with no tunnelling, diffusion or count of equivalent paths. Where two fragments meet, a constant is per site, and is to be multiplied by both coverages. The adsorbate's atoms vibrate harmonically on a rigid slab, with imaginary modes and those under 50 cm⁻¹ raised to that, which understates the entropy of what is loosely bound.", "°C": [200, 300, 400], "forward": {"rev-vdW-DF2_zero_point_change_to_the_top_eV": -0.12, "rev-vdW-DF2_prefactor_over_the_top_at_300_°C_per_s": "1.1e+13", "log10_rate_constant_per_s": {"rev-vdW-DF2": [9.8, 10.4, 10.9], "r²SCAN+rVV10": [9.7, 10.3, 10.8], "optB88-vdW": [9.5, 10.2, 10.7], "RPBE": [9.6, 10.3, 10.8], "range": [0.3, 0.2, 0.2], "range_without_RPBE": [0.3, 0.2, 0.2]}}, "backward": {"rev-vdW-DF2_zero_point_change_to_the_top_eV": -0.02, "rev-vdW-DF2_prefactor_over_the_top_at_300_°C_per_s": "9.0e+12", "log10_rate_constant_per_s": {"rev-vdW-DF2": [4.1, 5.7, 6.8], "r²SCAN+rVV10": [3.1, 4.9, 6.1], "optB88-vdW": [3.8, 5.4, 6.6], "RPBE": [3.9, 5.5, 6.6], "range": [1.0, 0.8, 0.7], "range_without_RPBE": [1.0, 0.8, 0.7]}}}, "in_rev-vdW-DF2": {"apart": {"CHCHCHCHCCC*": "C to 3 Mo (×4); C to 1 Mo (×2); C to 2 Mo; H to 1 Mo", "CCHCHCHCCC*": "C to 3 Mo (×4); C to 1 Mo (×3)", "H*": "H to 3 Mo"}, "along_the_path": {"before": {"eV_against_the_top_on_the_structures_mesh": -0.41, "parting_C10–H11_Å": 1.15, "bonded": "C to 3 Mo (×4); C to 1 Mo (×2); C to 2 Mo; H to 1 Mo"}, "top": {"eV_against_the_top_on_the_structures_mesh": 0.0, "parting_C10–H11_Å": 1.55, "bonded": "C to 3 Mo (×4); C to 1 Mo (×3); H to 1 Mo"}, "after": {"eV_against_the_top_on_the_structures_mesh": -0.75, "parting_C10–H11_Å": 2.67, "bonded": "C to 3 Mo (×4); C to 1 Mo (×3); H to 3 Mo"}}, "at_the_top": {"bonds_to_the_slab_Å": {"C1–Mo(s)": [2.04, 2.2, 2.23], "C2–Mo(s)": [2.19, 2.32, 2.48], "C3–Mo(s)": [2.12, 2.3, 2.4], "C4–Mo(s)": [2.3], "C6–Mo(s)": [2.63], "C8–Mo(s)": [2.26], "C10–Mo(s)": [2.12, 2.13, 2.22], "H11–Mo(s)": [1.82]}, "own_bonds_Å": {"C1–C2": 1.37, "C2–C3": 1.4, "C3–C4": 1.43, "C4–C6": 1.44, "C6–C8": 1.44, "C8–C10": 1.43}, "bader_charge_e": -2.67, "bader_charges_e": {"C1": -0.67, "C2": -0.45, "C3": -0.45, "C4": -0.12, "C6": -0.12, "C8": -0.14, "C10": -0.7}, "work_function_eV": {"clean": 4.84, "with_it": 4.48}, "d_band_centre_of_the_bonded_atoms_when_clean_eV": -0.21, "largest_move_of_a_slab_atom_Å": 0.2, "wavenumbers_cm-1": "1019i 173 182 225 246 283 358 361 402 446 474 492 503 515 523 573 718 734 755 837 912 955 1110 1187 1200 1317 1351 1381 1509 1625 3004 3040 3057", "structure_Å": "C1 0.00 0.00 1.41; C2 1.24 -0.53 1.64; C3 2.62 -0.28 1.62; C4 3.76 0.18 2.35; H5 3.71 1.05 3.02; C6 4.90 -0.69 2.44; H7 5.77 -0.29 2.96; C8 4.89 -2.11 2.25; H9 5.66 -2.68 2.80; C10 3.92 -2.78 1.44; H11 4.45 -4.23 1.56; Mo(s) -0.25 -1.73 0.07; Mo(s) -1.28 0.89 0.09; Mo(s) 1.49 0.93 0.03; Mo(s) 2.50 -1.82 0.18; Mo(s) 4.25 0.72 0.17; Mo(s) 5.32 -1.75 0.06; Mo(s) 3.42 -4.31 0.06"}}, "run_times": ["a search for a fragment's poses with the learned potential PET-MAD (75 atoms): 475 s on 16 vCPUs (Intel Xeon).", "a search for a step's saddles with the learned potential PET-MAD (75 atoms): 414 s on 16 vCPUs (AMD EPYC).", "rev-vdW-DF2 search for a saddle and its ends in our DFT code, with the learned potential PET-MAD choosing the steps (75 atoms): 1,291 s on 16 vCPUs (Intel Xeon).", "rev-vdW-DF2 relaxation of a slab in our DFT code (64 atoms): 29 s on 16 vCPUs (AMD EPYC).", "rev-vdW-DF2 single point on a slab in our DFT code, with a search for lower electronic states, 3 runs (64 to 75 atoms): 19 to 656 s each on 16 vCPUs (AMD EPYC, Intel Xeon).", "r²SCAN+rVV10 single point on a slab in our DFT code, with a search for lower electronic states, 2 runs (64 to 75 atoms): 123 to 270 s each on 16 vCPUs (AMD EPYC).", "optB88-vdW single point on a slab in our DFT code, with a search for lower electronic states, 2 runs (64 to 75 atoms): 37 to 174 s each on 16 vCPUs (AMD EPYC, Intel Xeon).", "RPBE single point on a slab in our DFT code, with a search for lower electronic states, 2 runs (64 to 75 atoms): 32 to 40 s each on 16 vCPUs (AMD EPYC).", "searches for saddles and their ends with a learned potential, and not DFT (75 atoms): 14 s on one shared H100.", "rev-vdW-DF2 force constants of an adsorbate by finite differences in our DFT code, 2 runs (75 atoms): 573 to 866 s each on 16 vCPUs (AMD EPYC, Intel Xeon)."]}